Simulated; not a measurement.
{"formula": "Pt5InSb", "space_group": "P4/mmm", "property": "optical response and colour of a metal", "method": {"name": "r²SCAN", "program": "dft", "known_error": "In our tests on 21 metals, its reflectance near 633 nm missed the measured one by 4 percentage points in the median, but by 19 to 28 in copper, TiN and AuAl₂, and in an earlier test by 38 in VN."}, "notes": ["The spectrum is that of independent particles, without local fields or spin–orbit coupling. The free electrons' damping isn't calculated, but taken as 0.1 eV. The transitions between bands are smeared by 0.1 eV, and their lifetimes, which would smooth peaks and dips, are left out.", "A reflectance is a flat surface's at normal incidence, and the colour is that of its mirror reflection in daylight. They and ε are means over polarisations. The film is free-standing and has that mean ε, and the sunlight is AM1.5G. The sphere is far smaller than the wavelength, and a value for a range is a mean over photon energy.", "The lowest plasmon is taken as the first energy at which ε₁ rises through zero with an ε₂ under 2, or under 5 if that zero is sharp."], "structure": {"cell": {"a": 4.032, "c": 7.534}, "sites": [["Pt", "1a", 0, 0, 0], ["Pt", "4i", 0, 0.5, 0.2654], ["In", "1c", 0.5, 0.5, 0], ["Sb", "1b", 0, 0, 0.5]], "relaxed_in": "r²SCAN", "starting_structure": "a calculated one from the Open Quantum Materials Database"}, "values": {"unscreened_plasma_energy_of_free_electrons_eV": 2.95, "least_unscreened_plasma_energy_over_polarisations_eV": 2.73, "polarisation_of_plasmon_and_onset": "along c", "lowest_plasmon_eV": null, "interband_onset_eV": null, "reflectance_percent": {"450 nm": 63, "550 nm": 68, "633 nm": 66, "650 nm": 66}, "permittivity_at_633_nm": {"ε1": -7.7, "ε2": 35}, "interband_ε2": {"0.5 eV": 48, "0.75 eV": 30, "1 eV": 62, "1.25 eV": 69, "1.5 eV": 47, "2 eV": 34, "3 eV": 11, "5 eV": 6.2}, "plasmonic_quality_−ε1/ε2_at_633_nm": 0.22, "colour_CIELAB": {"L*": 86, "a*": -3, "b*": 4, "C*": 4}, "sunlight_absorbed_by_an_opaque_piece_percent": 35, "daylight_through_a_10_nm_film_percent": 14, "width_of_hyperbolic_range_eV": 0.0, "absorption_of_a_small_sphere_in_water_um2_per_um3": {"400 to 700 nm": 14, "700 to 1350 nm": 2.6}, "mean_interband_ε2_from_800_to_2500_nm": 52}, "ground_state": {"method": "r²SCAN", "program": "dft", "energy_above_hull_meV_per_atom": 0, "magnetic_order": "none"}, "notes_on_the_results": {"notes": ["The DFT code found the electrons' ground state again for the spectrum, with its own PAW datasets, at the structure that an earlier build had relaxed. The spectrum's ε₁ includes, at each photon energy, the part from the empty bands above those that are summed, and from the atoms' cores where their datasets allow that.", "The free electrons' plasma energy is 2.95 eV (2.7 across c and 3.3 along c). The plasmon is given for light polarised along c, where the crystal conducts best. That polarisation's ε₁ first rises through zero at 0.35 eV, but with an ε₂ of 44 that is too damped to count as a plasmon. That polarisation has no plasmon up to 24 eV.", "Up to 8 eV, the mean ε₂ of the transitions between bands has a local peak of 68 at 1.2 eV. For light polarised along c, the ε₂ of the transitions between bands is already over 1 at 0.3 eV, the lowest energy that is looked at, so no onset is given.", "At 633 nm, depending on the polarisation, it reflects 65% across c and 70% along c, a contrast of 5 points.", "The absorption of a small sphere of it in water has no strong, clear peak between 0.5 and 5 eV, but rises to 65 μm² per μm³ by 5 eV. The sphere's plasmon needs ε₁ near −3.5 and a small ε₂.", "From 1.47 eV to 1.78 eV, ε₁ is negative for one polarisation and positive for another, and that is the widest of several such stretches. But to count as hyperbolic it has to be larger in size than ε₂ in both, and no such range is 0.05 eV wide. Within that stretch it comes nearest at 1.60 eV, where ε is 2.1 + 40i across c and −18 + 46i along c."]}, "run_times": {"this_property": ["r²SCAN single point with independent-particle optics (7 atoms, 486 k-points, 64 empty bands, k·p interpolation between the k-points): 55 s on 16 vCPUs (Intel Xeon)."]}}